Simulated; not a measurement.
{"formula": "YCu2", "space_group": "Imma", "property": "surface energy and work function", "of": {"face": "(0 1 1)", "termination": "YCu, with Cu at 0.87 Å beneath it as cut"}, "method": {"name": "r²SCAN on a slab", "program": "dft", "known_error": "In our r²SCAN tests, work functions were 0.2 eV too low on average and up to 0.7 (37 faces of 16 crystals), and five elements' mean surface energies within 21% of measurement; compounds' are untested."}, "notes": ["The surface stress is rough: in our test on one face of a metal, it went from 0.8 to 1.9 N/m with the mesh and the thickness.", "The cut breaks 28.2 Y–Cu (2.96 to 3.10 Å), 14.1 Y–Y (3.48 to 3.68 Å) and 4.7 Cu–Cu (2.50 Å) bonds per nm², for the two new faces together.", "The slab is bare and stoichiometric. A learned potential (PET-OMat) chose its cut and starting positions, from which r²SCAN relaxed it. A reconstruction may have been missed, and no other thickness was tried."], "caution": "The crystal's structure or ground state is in some doubt; see the notes after the results.", "values": {"surface_energy_J_per_m2": 1.19, "work_function_eV": 3.02, "tensile_surface_stress_averaged_over_directions_N_per_m": 0.6, "outer_atoms_move_out_from_slab_middle_A": {"Cu": -0.28, "Y": -0.06}}, "structure": {"cell": {"a": 4.257, "b": 6.857, "c": 7.256}, "sites": [["Y", "4e", 0, 0.25, 0.0429], ["Cu", "8h", 0, 0.0522, 0.665]], "relaxed_in": "r²SCAN", "starting_structure": "a measured one from the Crystallography Open Database", "slab": {"atoms": 18, "thickness_A": 15.0, "surface_cell": {"a": 4.26, "b": 5.43, "gamma": 66.9}}}, "ground_state": {"method": "r²SCAN", "program": "dft", "energy_above_hull_meV_per_atom": 0, "magnetic_order": "none"}, "notes_on_the_results": {"notes": ["The remaining notes are on the crystal's structure and ground state.", "Learned potentials relaxed some other structures of this formula and put them higher, and DFT didn't calculate them, so one may still be lower."]}, "run_times": {"this_property": ["The learned potential PET-OMat, first guess at the structure, which DFT may not use (6 atoms): 11 s on 4 vCPUs (AMD EPYC).", "The learned potential PET-OMat, screening and relaxations of candidate slabs, 3 runs (at most 112 atoms): from 27 s (1 face) to 1.9 min (12 faces) on 16 vCPUs, summing to 2.8 min.", "r²SCAN relaxation in a fixed cell (18 atoms, 81 k-points, cell with vacuum, 4 steps): 71 s on 4 vCPUs (Intel Xeon 6975P-C).", "r²SCAN relaxation in a fixed cell, 3 runs (24 atoms, cell with vacuum, 4 steps): from 29 s (54 k-points) to 54 s (49 k-points) on 16 vCPUs (AMD EPYC), summing to 2.0 min.", "r²SCAN single point, 3 runs: from 41 s (6 atoms, 1,800 k-points) to 97 s (18 atoms, 169 k-points, cell with vacuum) on 4 vCPUs, summing to 3.6 min.", "r²SCAN single point, 4 runs: from 28 s (6 atoms, 1,872 k-points) to 40 s (24 atoms, 104 k-points, cell with vacuum) on 16 vCPUs (AMD EPYC), summing to 2.3 min.", "Together these used 2.2 vCPU-hours.", "These runs were for 4 cuts of its faces together."]}}